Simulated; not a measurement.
{"formula": "FeNiRh2", "space_group": "I4/mmm", "property": "plasma frequency and Fermi velocity", "method": {"name": "r²SCAN", "program": "The DFT code and BoltzTraP2 26.3.1", "known_error": "In our tests on 28 metals, its plasma frequencies missed the measured ones by 13% in the median and were mostly too high, most of all in the magnets Fe and FeSn, at 1.7 and 2.6 times the measured."}, "notes": ["BoltzTraP2 interpolated the bands from 12708 irreducible k-points. The sums over the Fermi surface are at 300 K, without spin–orbit coupling, averaged over magnetic domains. The plasma frequency is Drude's, unscreened. All electrons are taken to have one mean free path λ, which isn't calculated. Correlations that make electrons heavier are left out.", "These are the figures of the magnetic order that is given, and can change much with that order.", "The remaining notes are on the crystal's structure and ground state.", "r²SCAN puts the magnetic metals Cr, Fe and Co too low in energy beside many of their compounds, so one that has been made can seem unstable, most of all where that element is among its competing phases.", "r²SCAN can give a metal moments that are too large, or that the real one lacks, and can choose the wrong order."], "caution": "The crystal's structure or ground state is in some doubt; see the notes after the results.", "structure": {"cell": {"a": 3.846, "c": 6.872}, "sites": [["Fe", "2a", 0, 0, 0], ["Ni", "2b", 0, 0, 0.5], ["Rh", "4d", 0, 0.5, 0.25]], "relaxed_in": "r²SCAN", "starting_structure": "a calculated one from the Alexandria database"}, "values": {"plasma_frequency_eV": 4.05, "rms_fermi_velocity_1e5_m_per_s": 3.58, "resistivity_times_mean_free_path_1e-16_ohm_m2": 11.7, "lowest_plasma_frequency_eV": 3.32, "highest_plasma_frequency_eV": 4.37, "resistivity_times_mean_free_path_along_best_axis_1e-16_ohm_m2": 10.4, "resistivity_times_mean_free_path_along_worst_axis_1e-16_ohm_m2": 15.8}, "ground_state": {"method": "r²SCAN", "program": "dft", "energy_above_hull_meV_per_atom": 52, "magnetic_order": "antiferromagnetic"}, "notes_on_the_results": {"notes": ["The plasma frequency is 4.37 eV in the ab plane and 3.32 along c, with a root mean square of 4.05. On their own k-mesh, these sums have 0.62 states per eV and atom at the Fermi level.", "The resistivity times λ is 10.4 × 10⁻¹⁶ Ω m² in the ab plane and 15.8 along c, with a harmonic mean of 11.7.", "The remaining notes are on the crystal's structure and ground state.", "A non-collinear magnetic order, of which none was calculated, is likely to be lower.", "In its magnetic order, a distortion strains the crystal by up to 0.3%, which is averaged out in the structure that is given."]}, "run_times": {"this_property": ["r²SCAN single point with band energies, 46 runs (8 atoms, 1,008 k-points, spin-polarised): from 13 s (bands at 577 k-points) to 69 s (bands at 561 k-points) on 16 vCPUs, summing to 25 min.", "BoltzTraP2, band interpolation and Boltzmann transport, 4 runs (8 atoms, 16 bands): from 7 s (150 irreducible k-points) to 46 s (2,276 irreducible k-points) on 4 vCPUs (AMD EPYC), summing to 80 s.", "BoltzTraP2, band interpolation and Boltzmann transport, 2 runs (8 atoms, 16 bands): 2.5 min (6,165 irreducible k-points) and 9.8 min (12,708 irreducible k-points) on 32 vCPUs.", "Together these used 13 vCPU-hours."]}}